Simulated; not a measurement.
{"formula": "YbNbO4", "space_group": "C2/c", "property": "magnetic ground state among collinear orders", "method": {"name": "r²SCAN", "program": "dft", "known_error": "On compounds of Ce, Yb and the actinides in our tests, it told rightly whether a magnet has a net moment or is an antiferromagnet in 29 of 41, and gave moments to 30 of 43 that have no magnetic order."}, "notes": ["The moments are spins alone, and a site's is that within a sphere whose radius is about 0.4 of its atom's shortest bond.", "The values with spin–orbit coupling rest on a further run, with no atom moved and the spins started along c. All the others leave it out.", "r²SCAN binds trivalent Yb too weakly, by about 0.6 eV for each Yb atom beyond its usual error, and divalent YbCl₂ by 0.4, in our tests against measurement. It also puts Yb's filled 4f levels too high, which narrows the gap of a compound of divalent Yb or closes it.", "Beside the open 4f shell of trivalent Ce, Eu or Yb, the gap in r²SCAN usually opens at the 4f levels, and was 4 to 8 times too narrow in our tests on five oxides.", "With spin–orbit coupling a gap in r²SCAN is usually too narrow, so it needn't be nearer the real one than the gap without."], "caution": "Some of these results are doubtful; see the notes after them.", "structure": {"cell": {"a": 7.029, "b": 10.821, "c": 5.065, "beta": 132.15}, "sites": [["Yb", "4e", 0, 0.1279, 0.25], ["Nb", "4e", 0, 0.6099, 0.25], ["O", "8f", 0.1652, 0.2871, 0.6652], ["O", "8f", 0.2485, 0.4685, 0.2053]], "relaxed_in": "r²SCAN", "starting_structure": "a calculated one from the Materials Project"}, "values": {"magnetic_order": "ferromagnetic", "kind_of_order_is_decided_in_this_method": false, "net_moment_μB_per_formula_unit": 1.0, "magnetisation_T": 0.16, "site_moments_μB": {"Yb": 0.94}, "with_spin_orbit": {"sizes_of_spin_moments_μB": {"Yb": 0.87}, "net_spin_moment_μB_per_formula_unit": 0.92}, "without_it_on_the_same_k_points": {"sizes_of_spin_moments_μB": {"Yb": 0.94}, "net_spin_moment_μB_per_formula_unit": 1.0}, "list_of_orders": [{"order": "spins opposed in none of the Yb–Yb pairs at 3.71 Å and half at 3.75 Å", "energy_meV_per_magnetic_atom": -0.1}, {"order": "parallel spins", "energy_meV_per_magnetic_atom": 0}, {"order": "spins opposed in none of the Yb–Yb pairs at 3.71 Å and all at 3.75 Å", "energy_meV_per_magnetic_atom": 0.0}, {"order": "spins opposed in all of the Yb–Yb pairs at 3.71 Å and none at 3.75 Å", "energy_meV_per_magnetic_atom": 0.0}]}, "measured": ["Measurements find no magnetic order, down to 0.3 K, by muon-spin relaxation (quoted by Kelly et al., arXiv:2601.03834, 2026)."], "ground_state": {"method": "r²SCAN", "program": "dft", "energy_above_hull_meV_per_atom": 0}, "notes_on_the_results": {"notes": ["By their coarse meshes of k-points, the list's energies can be several meV off.", "The lowest orders that were compared lie within 1 meV per magnetic atom of each other, so in this method the crystal would order only below about 10 K, if at all, unless other pairs of spins couple more strongly.", "The magnetic order is undecided, since the lowest states are too close to rank with confidence. One of them has opposed spins and no net moment, and the values are for another.", "This is the lowest state found from 11 collinear starts. The list's distances and energies, per Yb, are from rougher runs with fewer k-points, on the structure relaxed from parallel spins. With the full k-points, and relaxed only where that promised a gain, the best other state lies 0.1 meV per Yb higher. The gap depends on the order: in r²SCAN and on the same k-points, another state, with opposed spins and no net moment, has a gap that is 0.10 eV wider. The list leaves out further states, from +0.1 up."]}}